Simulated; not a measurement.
{"step": "Al(CH3CH(CH2)CH3)(dmap)* → Al(dmap)* + CH3CH(CH2)CH3*", "abbreviations": {"CH3CH(CH2)CH3": "isobutyl, C4H9", "dmap": "1-dimethylamino-2-propoxide, C5H12NO"}, "face": "η₂-CuAl(001)", "about": "Part of a network of reactions for the thermal atomic layer deposition of CuAl on itself. The slab was cut from the crystal at rev-vdW-DF2's lattice (a = 12.064, b = 4.085, c = 6.914 Å), and is 11.3 Å thick, with its lowest 70% of atoms held and Al and Cu outermost. That cell is monoclinic, with β = 124.9°. In rev-vdW-DF2 it had the lowest surface energy of 43 endings of 6 low-index faces that aren't polar, each in its smallest cell, at chemical potentials midway between those of the film's equilibria with its two neighbouring solids. In rev-vdW-DF2's tests of this slab with Cl, CO and an adatom, a finer k-mesh than the energies' moved an energy of adsorption by up to 0.02 eV (1.6%), a wider cell (where the site was the same) by 0.01 eV (1.1%), and more held layers by 0.05 eV (3.6%), where the percentages are of those energies' mean size. The film is taken to be this form of the crystal, though it may grow in another, or be amorphous.", "method": "Plane-wave PAW DFT in our DFT code. rev-vdW-DF2 made the structures and vibrations, from starts that learned potentials proposed, and r²SCAN+rVV10, optB88-vdW and RPBE are single points on those structures. optB88-vdW is close kin to rev-vdW-DF2, so their agreement shows little, and RPBE has no dispersion, so it binds large fragments too weakly. A star marks what is adsorbed. Each fragment is alone in its cell on a clean face, where a film that grows is crowded and rough. Energies are electronic, with no zero-point energy unless they say so. The slab is Al72Cu66, with its lowest 96 atoms held, in a cell of 1.48 nm² by 30 Å, with a dipole correction. Its k-mesh is 2×2 shifted for structures and 3×3 shifted for energies, which are extrapolated from a Gaussian smearing of 0.2 eV. Each energy had a search for lower electronic states. rev-vdW-DF2's also tested for a magnet, and the other methods have spin only where it found one. Wavenumbers are with the slab held still, so by the reduced mass the stretch of a bond to one of its atoms is too low, by up to about half where that atom is much the lighter. Reactants and products are each at their lowest found, and apart, from runs that aren't among those timed here. Atoms count as bonded within 1.22 times the sum of their covalent radii plus 0.1 Å, and hollows of different stacking aren't told apart.", "search": "The learned potential PET-MAD began 18 scans and 40 guesses with the bonds half made, and refined the lowest, which it also tried at 24 other places. Another learned potential climbed from 32 copies of the lowest tops. DFT tried 4 of the lowest paths, and a lower one may exist. Moves between sites and conformers are taken to be faster than the step. One calculator jumped between all these structures, which is the likely cause of any warning on its trajectory's energy.", "known_errors": ["Against 15 barriers of small molecules on Ru, Rh, Ir and NiAl, derived from measurements (three are those of functionals that match molecular beams, one of them RPBE), the mean absolute error was 0.41 eV (46% of the mean size) in rev-vdW-DF2, 0.50 (55%) in r²SCAN+rVV10, 0.35 (39%) in optB88-vdW and 0.16 (18%) in RPBE. On average rev-vdW-DF2 put the 7 from the gas 0.56 eV (77%) too low, the 5 splittings on the surface 0.29 eV (31%) too low and the 3 recombinations 0.28 eV (22%) too high. In rev-vdW-DF2, 29 differences between them of over 0.2 eV (0.87 on average) were 58% off, and 86% had the right sign. So rev-vdW-DF2 missed our pass mark (0.2 eV and 25%, with differences under 50% off and 85% right in sign). RPBE met it. Trends between faces are barely tested. No measured case had a halogen, a precursor or a large ligand, or was on Mo or a silicide.", "In all 26 whole reactions that were checked against tabulated enthalpies (of metal halides, carbonyls and RuO₄), all four methods put the way from the gaseous precursor to the film too far uphill, by a mean 1.6 to 1.9 eV a molecule (47% to 57% of the mean size). Their spread doesn't show this error, and how it's shared among the steps is unknown.", "A random 162 steps were searched again on PET-MAD alone, about three times as hard and from another seed. In rev-vdW-DF2 its top was over 0.1 eV lower (about 14% of a typical barrier) in 24, and that much higher in 11. Only 10 of the lower ones were converged saddles that lead to the products, and those were at most 0.5 eV lower.", "As a test of the program alone, VASP made r²SCAN+rVV10 single points on the same structures for 1099 steps of smaller fragments without spin. Its barriers differed from our DFT code's by a mean 0.004 eV (0.6% of their mean size), and by at most 0.03."], "outcome": "The top is a saddle that was converged on DFT's forces, with a negative curvature along its mode. DFT relaxations from its two sides gave the structures before and after it. Those could stop at 0.05 eV/Å, so either may be a shelf and no true minimum.", "top_above_the_reactants_eV": {"rev-vdW-DF2": 0.88, "r²SCAN+rVV10": 0.87, "optB88-vdW": 0.96, "RPBE": 0.79, "range": "0.17 eV, 19% of their mean size (0.09 eV without RPBE)"}, "reaction_energy_eV": {"rev-vdW-DF2": -0.09, "r²SCAN+rVV10": -0.09, "optB88-vdW": -0.03, "RPBE": -0.21, "range": "0.18 eV, 171% of their mean size (0.06 eV without RPBE)", "signs": "too near zero to tell"}, "rates": {"about": "By transition-state theory, at kT/h over the highest in free energy of the top and the two sides, with no tunnelling, diffusion or count of equivalent paths. Where two fragments meet, a constant is per site, and is to be multiplied by both coverages. The adsorbate's atoms vibrate harmonically on a rigid slab, with imaginary modes and those under 50 cm⁻¹ raised to that, which understates the entropy of what is loosely bound.", "°C": [200, 300, 400], "forward": {"rev-vdW-DF2_zero_point_change_to_the_top_eV": -0.04, "rev-vdW-DF2_prefactor_over_the_top_at_300_°C_per_s": "7.0e+12", "log10_rate_constant_per_s": {"rev-vdW-DF2": [3.9, 5.5, 6.6], "r²SCAN+rVV10": [4.0, 5.5, 6.7], "optB88-vdW": [3.1, 4.8, 6.0], "RPBE": [4.8, 6.2, 7.3], "range": [1.7, 1.4, 1.3], "range_without_RPBE": [0.9, 0.7, 0.7]}}, "backward": {"rev-vdW-DF2_zero_point_change_to_the_top_eV": -0.03, "rev-vdW-DF2_prefactor_over_the_top_at_300_°C_per_s": "5.0e+12", "log10_rate_constant_per_s": {"rev-vdW-DF2": [2.7, 4.4, 5.7], "r²SCAN+rVV10": [2.8, 4.5, 5.8], "optB88-vdW": [2.4, 4.3, 5.5], "RPBE": [2.3, 4.1, 5.4], "range": [0.5, 0.4, 0.4], "range_without_RPBE": [0.4, 0.2, 0.3]}}}, "in_rev-vdW-DF2": {"apart": {"Al(CH3CH(CH2)CH3)(dmap)*": "Al to 2 Al; O to 1 Al", "Al(dmap)*": "Al to 3 Al and 2 Cu; O to 1 Al", "CH3CH(CH2)CH3*": "C to 1 Al"}, "along_the_path": {"before": {"eV_against_the_top_on_the_structures_mesh": -0.77, "parting_Al1–C2_Å": 2.0, "bonded": "Al to 1 Al and 1 Cu; O to 1 Al"}, "top": {"eV_against_the_top_on_the_structures_mesh": 0.0, "parting_Al1–C2_Å": 2.79, "bonded": "Al to 2 Al and 1 Cu; C to 1 Al; O to 1 Al"}, "after": {"eV_against_the_top_on_the_structures_mesh": -0.13, "parting_Al1–C2_Å": 3.88, "bonded": "Al to 2 Al and 1 Cu; C to 1 Al; O to 1 Al"}}, "at_the_top": {"bonds_to_the_slab_Å": {"Al1–Cu(s)": [2.25], "Al1–Al(s)": [2.81, 2.99], "C2–Al(s)": [2.08], "O21–Al(s)": [1.96]}, "own_bonds_Å": {"C2–C5": 1.54, "C5–C7": 1.53, "C5–C11": 1.53, "C15–C19": 1.52, "Al1–O21": 1.85, "C19–O21": 1.44, "C19–C22": 1.53, "Al1–N25": 2.1, "C22–N25": 1.49, "N25–C26": 1.49, "N25–C30": 1.48}, "bader_charge_e": -0.22, "bader_charges_e": {"Al1": 1.6, "C2": -0.62, "C5": 0.08, "C7": 0.01, "C11": 0.02, "C15": 0.02, "C19": 0.47, "O21": -1.43, "C22": 0.28, "N25": -1.13, "C26": 0.26, "C30": 0.3}, "work_function_eV": {"clean": 4.1, "with_it": 2.44}, "d_band_centre_of_the_bonded_atoms_when_clean_eV": -3.42, "largest_move_of_a_slab_atom_Å": 0.37, "wavenumbers_cm-1": "40i 35 45 55 60 70 82 124 126 139 145 152 183 214 223 235 240 252 253 288 293 300 353 366 389 405 411 476 488 507 535 579 592 796 803 841 892 903 918 931 936 978 986 1006 1027 1046 1066 1079 1112 1139 1147 1162 1170 1192 1229 1256 1278 1283 1296 1321 1330 1340 1351 1359 1360 1395 1415 1422 1423 1427 1430 1432 1435 1439 1444 1449 1453 1458 2681 2811 2878 2897 2909 2912 2915 2919 2933 2935 2957 2967 2976 2982 2991 2992 3002 3007 3012 3026 3036", "structure_Å": "Al1 0.00 0.00 2.01; C2 -1.01 -2.59 2.25; H3 -2.08 -2.33 2.12; H4 -0.65 -1.87 3.04; C5 -0.89 -3.98 2.90; H6 -0.99 -4.73 2.09; C7 0.50 -4.17 3.52; H8 1.29 -3.98 2.78; H9 0.63 -5.20 3.90; H10 0.64 -3.48 4.36; C11 -2.00 -4.24 3.92; H12 -1.91 -5.25 4.36; H13 -1.95 -3.51 4.75; H14 -2.99 -4.16 3.45; C15 -3.57 1.54 3.33; H16 -3.89 0.49 3.40; H17 -3.86 2.08 4.24; H18 -4.10 1.99 2.48; C19 -2.07 1.63 3.12; H20 -1.78 2.68 2.92; O21 -1.65 0.84 1.98; C22 -1.30 1.06 4.31; H23 -1.36 1.74 5.19; H24 -1.74 0.09 4.59; N25 0.12 0.81 3.94; C26 0.87 2.09 3.80; H27 0.86 2.64 4.76; H28 0.42 2.71 3.01; H29 1.91 1.87 3.51; C30 0.79 -0.05 4.94; H31 1.81 -0.28 4.59; H32 0.85 0.46 5.91; H33 0.23 -0.99 5.05; Cu(s) 0.66 -0.07 -0.14; Al(s) -0.19 -2.47 0.34; Al(s) -1.52 1.41 0.11"}}, "notes": ["Whatever has over nine atoms other than H is in a wider cell than the rest. Each energy is taken against its own cell's clean slab."], "run_times": ["a search for a fragment's poses with the learned potential PET-MAD (171 atoms): 1,443 s on 16 vCPUs (Intel Xeon).", "a search for a step's saddles with the learned potential PET-MAD (171 atoms): 3,769 s on 16 vCPUs (Intel Xeon).", "rev-vdW-DF2 search for a saddle and its ends in our DFT code, with the learned potential PET-MAD choosing the steps, 2 runs (171 atoms): 354 to 3,397 s each on 16 vCPUs (AMD EPYC).", "rev-vdW-DF2 relaxation of a slab in our DFT code (138 atoms): 83 s on 16 vCPUs (AMD EPYC).", "rev-vdW-DF2 single point on a slab in our DFT code, with a search for lower electronic states, 2 runs (138 atoms): 58 to 892 s each on 16 vCPUs (AMD EPYC, Intel Xeon).", "r²SCAN+rVV10 single point on a slab in our DFT code, with a search for lower electronic states, 2 runs (138 to 171 atoms): 311 to 741 s each on 16 vCPUs (AMD EPYC, Intel Xeon).", "optB88-vdW single point on a slab in our DFT code, with a search for lower electronic states, 2 runs (138 to 171 atoms): 153 to 238 s each on 16 vCPUs (AMD EPYC, Intel Xeon).", "RPBE single point on a slab in our DFT code, with a search for lower electronic states, 2 runs (138 to 171 atoms): 166 to 206 s each on 16 vCPUs (Intel Xeon).", "searches for saddles and their ends with a learned potential, and not DFT (171 atoms): 38 s on one shared H100.", "a run of our DFT code that needed more memory (171 atoms): 1,026 s on 16 vCPUs (AMD EPYC).", "rev-vdW-DF2 single point on a slab in our DFT code, with a search for lower electronic states (171 atoms): 613 s on 32 vCPUs (AMD EPYC).", "rev-vdW-DF2 force constants of an adsorbate by finite differences in our DFT code, 6 runs (171 atoms): 1,272 to 3,809 s each on 16 vCPUs (AMD EPYC, Intel Xeon)."]}